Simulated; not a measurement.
{"series": "A free film of polar orthorhombic (Pca2₁) HfO2 with (101) faces, 8 layers of cations thick, at its crystal's own lattice", "what_changes": "what cancels the polarisation's bound charge", "about": "These values are gathered from the members' own records, and the series may have further members that aren't given here. A pair of members is compared in the methods that have both. The methods disagree on it if two put it in opposite orders, each by more than any stated margin, and it's otherwise too close to tell if one is within that margin. Signs are counted likewise. A percentage is null where the mean size is within the margin. Agreement between methods doesn't show that they're right.", "quantities": [{"quantity": "the film's energy over the compound's usual crystal, in meV per cation", "methods_and_checks": [{"for": ["nothing"], "about": "Single points, in VASP unless another code is named, on r²SCAN+rVV10 structures that the learned potential PET-MAD searched, at 0 K with static nuclei. One-shot HSE06 is HSE06's energy and levels on r²SCAN+rVV10's orbitals, without self-consistency. r²SCAN+rVV10's bare surface energies, as means over Wulff shapes, against 17 measured on oxides, nearly all by calorimetry on powders: 28% off on average (our mark is 25%), and 7 are too large in size; the changes between them are 79% off (mark 50%), and 37 of 49 go the right way. This missed our marks. The measurements disagree too: monoclinic ZrO2 has 3.45 J/m² by its heat of solution (Radha et al., 2009), and 1.93 by that of adsorbing water (Drazin and Castro, 2015). r²SCAN+rVV10's shifts of the outer atoms, against 18 from diffraction on TiO2, Al2O3, MgO and ZnO: 64% off on average (our mark is 40%), and 12 are too large in size; 16 of 18 have the right sign. This missed our marks. A search with twice the effort, from another seed, found a lower form, by over 0.02 J/m², in 0 of 40 bare films that keep their phase. The largest gain was 0.00 J/m², or 0% of their mean surface energy. The records give the forms so found, but a film with no such start may have missed as much."}, {"for": ["1 × (O²⁻ added on the polarisation's positive face and O²⁻ taken off on its negative one)"], "about": "Single points, in VASP unless another code is named, on r²SCAN+rVV10 structures that the learned potential PET-MAD searched, at 0 K with static nuclei. One-shot HSE06 is HSE06's energy and levels on r²SCAN+rVV10's orbitals, without self-consistency. It hasn't been checked against measurements. A search with twice the effort, from another seed, found a lower form, by over 0.02 J/m², in 3 of 34 films with an ending or moved ions that keep their phase. The largest gain was 0.09 J/m², or 8% of their mean surface energy. The records give the forms so found, but a film with no such start may have missed as much."}], "members": [{"member": "nothing", "note": "A film that we count as having left this phase is 0.27 J/m² lower in r²SCAN+rVV10. Its faces have over 11 μC/cm² of uncancelled charge. Any faces with which it leaves its phase are passed over, so its faces needn't be those that it has at other thicknesses.", "r²SCAN+rVV10": 717.7, "r²SCAN": 657.5, "PBEsol": 619.3, "LDA": 675.0, "one-shot HSE06": 620.2, "HSE06": 618.5}, {"member": "1 × (O²⁻ added on the polarisation's positive face and O²⁻ taken off on its negative one)", "note": "Its faces have over 11 μC/cm² of uncancelled charge. The bare film that its change counts from is only metastable, 0.27 J/m² over one that has left the phase, in r²SCAN+rVV10. It seems to have split into two opposed polar domains, so no shift is given.", "r²SCAN+rVV10": 677.4, "r²SCAN": 625.7, "PBEsol": 584.4, "LDA": 645.0, "one-shot HSE06": 604.1, "HSE06": 603.5}], "agreement": {"margin": 3.0, "all methods": {"on_each_member's_sign": {"agree": 2, "disagree": 0}, "on_each_pair's_order": {"agree": 1, "disagree": 0}}, "r²SCAN against r²SCAN+rVV10": {"on_each_member's_sign": {"agree": 2, "disagree": 0}, "on_each_pair's_order": {"agree": 1, "disagree": 0}, "mean_difference": -55.9, "mean_absolute_difference_as_percent_of_the_mean_size": 8.0, "mean_absolute_difference_in_changes_between_members_as_percent_of_their_mean_size": 21.1}, "PBEsol against r²SCAN+rVV10": {"on_each_member's_sign": {"agree": 2, "disagree": 0}, "on_each_pair's_order": {"agree": 1, "disagree": 0}, "mean_difference": -95.7, "mean_absolute_difference_as_percent_of_the_mean_size": 13.7, "mean_absolute_difference_in_changes_between_members_as_percent_of_their_mean_size": 13.4}, "LDA against r²SCAN+rVV10": {"on_each_member's_sign": {"agree": 2, "disagree": 0}, "on_each_pair's_order": {"agree": 1, "disagree": 0}, "mean_difference": -37.6, "mean_absolute_difference_as_percent_of_the_mean_size": 5.4, "mean_absolute_difference_in_changes_between_members_as_percent_of_their_mean_size": 25.6}, "one-shot HSE06 against r²SCAN+rVV10": {"on_each_member's_sign": {"agree": 2, "disagree": 0}, "on_each_pair's_order": {"agree": 1, "disagree": 0}, "mean_difference": -85.4, "mean_absolute_difference_as_percent_of_the_mean_size": 12.2, "mean_absolute_difference_in_changes_between_members_as_percent_of_their_mean_size": 60.0}, "HSE06 against r²SCAN+rVV10": {"on_each_member's_sign": {"agree": 2, "disagree": 0}, "on_each_pair's_order": {"agree": 1, "disagree": 0}, "mean_difference": -86.6, "mean_absolute_difference_as_percent_of_the_mean_size": 12.4, "mean_absolute_difference_in_changes_between_members_as_percent_of_their_mean_size": 62.8}}}, {"quantity": "the film's gap, in eV", "methods_and_checks": [{"for": ["nothing"], "about": "Single points, in VASP unless another code is named, on r²SCAN+rVV10 structures that the learned potential PET-MAD searched, at 0 K with static nuclei. One-shot HSE06 is HSE06's energy and levels on r²SCAN+rVV10's orbitals, without self-consistency. The crystals' ionisation energies in HSE06, one-shot or self-consistent, against 9 from photoemission on oxides and GaN: 7% off on average (our mark is 10%), and 3 are too large in size; the changes between them are 71% off (mark 50%), and 24 of 27 go the right way. This missed our marks. A search with twice the effort, from another seed, found a lower form, by over 0.02 J/m², in 0 of 40 bare films that keep their phase. The largest gain was 0.00 J/m², or 0% of their mean surface energy. The records give the forms so found, but a film with no such start may have missed as much. One-shot gaps are wider than self-consistent ones by 10% in TiO2, 32% in CeO2, and within 5% of them in our other compounds that had both."}, {"for": ["1 × (Cl⁻ added on the polarisation's positive face and H⁺ added on its negative one)", "1 × (F⁻ added on the polarisation's positive face and H⁺ added on its negative one)", "1 × (NH2⁻ added on the polarisation's positive face and H⁺ added on its negative one)", "1 × (O replaced by N on the polarisation's positive face and H⁺ added on its negative one)", "1 × (OH⁻ added on the polarisation's positive face and H⁺ added on its negative one)", "2 × (OH⁻ added on the polarisation's positive face and H⁺ added on its negative one)"], "about": "Single points, in VASP unless another code is named, on r²SCAN+rVV10 structures that the learned potential PET-MAD searched, at 0 K with static nuclei. One-shot HSE06 is HSE06's energy and levels on r²SCAN+rVV10's orbitals, without self-consistency. The crystals' ionisation energies in HSE06, one-shot or self-consistent, against 9 from photoemission on oxides and GaN: 7% off on average (our mark is 10%), and 3 are too large in size; the changes between them are 71% off (mark 50%), and 24 of 27 go the right way. This missed our marks. A search with twice the effort, from another seed, found a lower form, by over 0.02 J/m², in 3 of 34 films with an ending or moved ions that keep their phase. The largest gain was 0.09 J/m², or 8% of their mean surface energy. The records give the forms so found, but a film with no such start may have missed as much. With hydrogen on the faces, the levels depend on which of several nearly tied arrangements is lowest. In 33 of our first 94 watered films with several forms, those within 0.1 eV of each other differed by over 0.5 eV in the vacuum's step, and by up to 1.9 eV, or 30% of an ionisation energy. One-shot gaps are wider than self-consistent ones by 10% in TiO2, 32% in CeO2, and within 5% of them in our other compounds that had both."}, {"for": ["1 × (F⁻ added on the polarisation's positive face and O replaced by F on its negative one)", "1 × (O replaced by N on the polarisation's positive face and O replaced by F on its negative one)", "1 × (O²⁻ added on the polarisation's positive face and O²⁻ taken off on its negative one)", "2 × (F⁻ added on the polarisation's positive face and O replaced by F on its negative one)"], "about": "Single points, in VASP unless another code is named, on r²SCAN+rVV10 structures that the learned potential PET-MAD searched, at 0 K with static nuclei. One-shot HSE06 is HSE06's energy and levels on r²SCAN+rVV10's orbitals, without self-consistency. The crystals' ionisation energies in HSE06, one-shot or self-consistent, against 9 from photoemission on oxides and GaN: 7% off on average (our mark is 10%), and 3 are too large in size; the changes between them are 71% off (mark 50%), and 24 of 27 go the right way. This missed our marks. A search with twice the effort, from another seed, found a lower form, by over 0.02 J/m², in 3 of 34 films with an ending or moved ions that keep their phase. The largest gain was 0.09 J/m², or 8% of their mean surface energy. The records give the forms so found, but a film with no such start may have missed as much. One-shot gaps are wider than self-consistent ones by 10% in TiO2, 32% in CeO2, and within 5% of them in our other compounds that had both."}], "members": [{"member": "nothing", "note": "A film that we count as having left this phase is 0.27 J/m² lower in r²SCAN+rVV10. Its faces have over 11 μC/cm² of uncancelled charge. Any faces with which it leaves its phase are passed over, so its faces needn't be those that it has at other thicknesses.", "r²SCAN+rVV10": 2.23, "one-shot HSE06": 3.29, "HSE06": 3.04}, {"member": "1 × (Cl⁻ added on the polarisation's positive face and H⁺ added on its negative one)", "note": "The bare film that its change counts from is only metastable, 0.27 J/m² over one that has left the phase, in r²SCAN+rVV10.", "r²SCAN+rVV10": 4.32, "one-shot HSE06": 5.32, "HSE06": 5.12}, {"member": "1 × (F⁻ added on the polarisation's positive face and H⁺ added on its negative one)", "note": "The bare film that its change counts from is only metastable, 0.27 J/m² over one that has left the phase, in r²SCAN+rVV10.", "r²SCAN+rVV10": 4.43, "one-shot HSE06": 5.43, "HSE06": 5.23}, {"member": "1 × (F⁻ added on the polarisation's positive face and O replaced by F on its negative one)", "note": "The bare film that its change counts from is only metastable, 0.27 J/m² over one that has left the phase, in r²SCAN+rVV10.", "r²SCAN+rVV10": 4.39, "one-shot HSE06": 5.47, "HSE06": 5.35}, {"member": "1 × (NH2⁻ added on the polarisation's positive face and H⁺ added on its negative one)", "note": "The bare film that its change counts from is only metastable, 0.27 J/m² over one that has left the phase, in r²SCAN+rVV10.", "r²SCAN+rVV10": 4.26, "one-shot HSE06": 5.21, "HSE06": 5.03}, {"member": "1 × (O replaced by N on the polarisation's positive face and H⁺ added on its negative one)", "note": "The bare film that its change counts from is only metastable, 0.27 J/m² over one that has left the phase, in r²SCAN+rVV10.", "r²SCAN+rVV10": 4.03, "one-shot HSE06": 4.97, "HSE06": 4.77}, {"member": "1 × (O replaced by N on the polarisation's positive face and O replaced by F on its negative one)", "note": "The bare film that its change counts from is only metastable, 0.27 J/m² over one that has left the phase, in r²SCAN+rVV10.", "r²SCAN+rVV10": 4.05, "one-shot HSE06": 5.06, "HSE06": 4.89}, {"member": "1 × (OH⁻ added on the polarisation's positive face and H⁺ added on its negative one)", "note": "The bare film that its change counts from is only metastable, 0.27 J/m² over one that has left the phase, in r²SCAN+rVV10.", "r²SCAN+rVV10": 4.43, "one-shot HSE06": 5.44, "HSE06": 5.29}, {"member": "1 × (O²⁻ added on the polarisation's positive face and O²⁻ taken off on its negative one)", "note": "Its faces have over 11 μC/cm² of uncancelled charge. The bare film that its change counts from is only metastable, 0.27 J/m² over one that has left the phase, in r²SCAN+rVV10. It seems to have split into two opposed polar domains, so no shift is given.", "r²SCAN+rVV10": 3.63, "one-shot HSE06": 4.56, "HSE06": 4.34}, {"member": "2 × (F⁻ added on the polarisation's positive face and O replaced by F on its negative one)", "note": "A film that we count as having left this phase is 0.02 J/m² lower in r²SCAN+rVV10. Its faces have over 11 μC/cm² of uncancelled charge. The bare film that its change counts from is only metastable, 0.27 J/m² over one that has left the phase, in r²SCAN+rVV10. It seems to have split into two opposed polar domains, so no shift is given.", "r²SCAN+rVV10": 4.18, "one-shot HSE06": 5.14, "HSE06": 4.94}, {"member": "2 × (OH⁻ added on the polarisation's positive face and H⁺ added on its negative one)", "note": "It has left its phase, as it was cut. The bare film that its change counts from is only metastable, 0.27 J/m² over one that has left the phase, in r²SCAN+rVV10.", "r²SCAN+rVV10": 3.9, "one-shot HSE06": 4.8, "HSE06": 4.61}], "agreement": {"margin": 0.05, "all methods": {"on_each_member's_sign": {"agree": 11, "disagree": 0}, "on_each_pair's_order": {"agree": 50, "disagree": 0, "too_close_to_tell": 5}}, "one-shot HSE06 against r²SCAN+rVV10": {"on_each_member's_sign": {"agree": 11, "disagree": 0}, "on_each_pair's_order": {"agree": 51, "disagree": 0, "too_close_to_tell": 4}, "mean_difference": 0.985, "mean_absolute_difference_as_percent_of_the_mean_size": 24.7, "mean_absolute_difference_in_changes_between_members_as_percent_of_their_mean_size": 10.9}, "HSE06 against r²SCAN+rVV10": {"on_each_member's_sign": {"agree": 11, "disagree": 0}, "on_each_pair's_order": {"agree": 50, "disagree": 0, "too_close_to_tell": 5}, "mean_difference": 0.796, "mean_absolute_difference_as_percent_of_the_mean_size": 20.0, "mean_absolute_difference_in_changes_between_members_as_percent_of_their_mean_size": 13.9}}}, {"quantity": "the crystal's ionisation energy through the film's faces, as their mean, in eV", "methods_and_checks": [{"for": ["nothing"], "about": "Single points, in VASP unless another code is named, on r²SCAN+rVV10 structures that the learned potential PET-MAD searched, at 0 K with static nuclei. One-shot HSE06 is HSE06's energy and levels on r²SCAN+rVV10's orbitals, without self-consistency. The crystals' ionisation energies in HSE06, one-shot or self-consistent, against 9 from photoemission on oxides and GaN: 7% off on average (our mark is 10%), and 3 are too large in size; the changes between them are 71% off (mark 50%), and 24 of 27 go the right way. This missed our marks. A search with twice the effort, from another seed, found a lower form, by over 0.02 J/m², in 0 of 40 bare films that keep their phase. The largest gain was 0.00 J/m², or 0% of their mean surface energy. The records give the forms so found, but a film with no such start may have missed as much. One-shot gaps are wider than self-consistent ones by 10% in TiO2, 32% in CeO2, and within 5% of them in our other compounds that had both."}, {"for": ["1 × (Cl⁻ added on the polarisation's positive face and H⁺ added on its negative one)", "1 × (F⁻ added on the polarisation's positive face and H⁺ added on its negative one)", "1 × (NH2⁻ added on the polarisation's positive face and H⁺ added on its negative one)", "1 × (O replaced by N on the polarisation's positive face and H⁺ added on its negative one)", "1 × (OH⁻ added on the polarisation's positive face and H⁺ added on its negative one)", "2 × (OH⁻ added on the polarisation's positive face and H⁺ added on its negative one)"], "about": "Single points, in VASP unless another code is named, on r²SCAN+rVV10 structures that the learned potential PET-MAD searched, at 0 K with static nuclei. One-shot HSE06 is HSE06's energy and levels on r²SCAN+rVV10's orbitals, without self-consistency. The crystals' ionisation energies in HSE06, one-shot or self-consistent, against 9 from photoemission on oxides and GaN: 7% off on average (our mark is 10%), and 3 are too large in size; the changes between them are 71% off (mark 50%), and 24 of 27 go the right way. This missed our marks. A search with twice the effort, from another seed, found a lower form, by over 0.02 J/m², in 3 of 34 films with an ending or moved ions that keep their phase. The largest gain was 0.09 J/m², or 8% of their mean surface energy. The records give the forms so found, but a film with no such start may have missed as much. With hydrogen on the faces, the levels depend on which of several nearly tied arrangements is lowest. In 33 of our first 94 watered films with several forms, those within 0.1 eV of each other differed by over 0.5 eV in the vacuum's step, and by up to 1.9 eV, or 30% of an ionisation energy. One-shot gaps are wider than self-consistent ones by 10% in TiO2, 32% in CeO2, and within 5% of them in our other compounds that had both."}, {"for": ["1 × (F⁻ added on the polarisation's positive face and O replaced by F on its negative one)", "1 × (O replaced by N on the polarisation's positive face and O replaced by F on its negative one)", "1 × (O²⁻ added on the polarisation's positive face and O²⁻ taken off on its negative one)", "2 × (F⁻ added on the polarisation's positive face and O replaced by F on its negative one)"], "about": "Single points, in VASP unless another code is named, on r²SCAN+rVV10 structures that the learned potential PET-MAD searched, at 0 K with static nuclei. One-shot HSE06 is HSE06's energy and levels on r²SCAN+rVV10's orbitals, without self-consistency. The crystals' ionisation energies in HSE06, one-shot or self-consistent, against 9 from photoemission on oxides and GaN: 7% off on average (our mark is 10%), and 3 are too large in size; the changes between them are 71% off (mark 50%), and 24 of 27 go the right way. This missed our marks. A search with twice the effort, from another seed, found a lower form, by over 0.02 J/m², in 3 of 34 films with an ending or moved ions that keep their phase. The largest gain was 0.09 J/m², or 8% of their mean surface energy. The records give the forms so found, but a film with no such start may have missed as much. One-shot gaps are wider than self-consistent ones by 10% in TiO2, 32% in CeO2, and within 5% of them in our other compounds that had both."}], "members": [{"member": "nothing", "note": "A film that we count as having left this phase is 0.27 J/m² lower in r²SCAN+rVV10. Its faces have over 11 μC/cm² of uncancelled charge. Any faces with which it leaves its phase are passed over, so its faces needn't be those that it has at other thicknesses."}, {"member": "1 × (Cl⁻ added on the polarisation's positive face and H⁺ added on its negative one)", "note": "The bare film that its change counts from is only metastable, 0.27 J/m² over one that has left the phase, in r²SCAN+rVV10.", "r²SCAN+rVV10": 6.81, "one-shot HSE06": 7.56, "HSE06": 7.5}, {"member": "1 × (F⁻ added on the polarisation's positive face and H⁺ added on its negative one)", "note": "The bare film that its change counts from is only metastable, 0.27 J/m² over one that has left the phase, in r²SCAN+rVV10.", "r²SCAN+rVV10": 6.61, "one-shot HSE06": 7.36, "HSE06": 7.3}, {"member": "1 × (F⁻ added on the polarisation's positive face and O replaced by F on its negative one)", "note": "The bare film that its change counts from is only metastable, 0.27 J/m² over one that has left the phase, in r²SCAN+rVV10.", "r²SCAN+rVV10": 7.38, "one-shot HSE06": 8.14, "HSE06": 8.12}, {"member": "1 × (NH2⁻ added on the polarisation's positive face and H⁺ added on its negative one)", "note": "The bare film that its change counts from is only metastable, 0.27 J/m² over one that has left the phase, in r²SCAN+rVV10.", "r²SCAN+rVV10": 6.33, "one-shot HSE06": 7.08, "HSE06": 7.01}, {"member": "1 × (O replaced by N on the polarisation's positive face and H⁺ added on its negative one)", "note": "The bare film that its change counts from is only metastable, 0.27 J/m² over one that has left the phase, in r²SCAN+rVV10.", "r²SCAN+rVV10": 6.46, "one-shot HSE06": 7.21, "HSE06": 7.14}, {"member": "1 × (O replaced by N on the polarisation's positive face and O replaced by F on its negative one)", "note": "The bare film that its change counts from is only metastable, 0.27 J/m² over one that has left the phase, in r²SCAN+rVV10.", "r²SCAN+rVV10": 7.23, "one-shot HSE06": 7.98, "HSE06": 7.95}, {"member": "1 × (OH⁻ added on the polarisation's positive face and H⁺ added on its negative one)", "note": "The bare film that its change counts from is only metastable, 0.27 J/m² over one that has left the phase, in r²SCAN+rVV10.", "r²SCAN+rVV10": 6.26, "one-shot HSE06": 7.02, "HSE06": 6.94}, {"member": "1 × (O²⁻ added on the polarisation's positive face and O²⁻ taken off on its negative one)", "note": "Its faces have over 11 μC/cm² of uncancelled charge. The bare film that its change counts from is only metastable, 0.27 J/m² over one that has left the phase, in r²SCAN+rVV10. It seems to have split into two opposed polar domains, so no shift is given."}, {"member": "2 × (F⁻ added on the polarisation's positive face and O replaced by F on its negative one)", "note": "A film that we count as having left this phase is 0.02 J/m² lower in r²SCAN+rVV10. Its faces have over 11 μC/cm² of uncancelled charge. The bare film that its change counts from is only metastable, 0.27 J/m² over one that has left the phase, in r²SCAN+rVV10. It seems to have split into two opposed polar domains, so no shift is given."}, {"member": "2 × (OH⁻ added on the polarisation's positive face and H⁺ added on its negative one)", "note": "It has left its phase, as it was cut. The bare film that its change counts from is only metastable, 0.27 J/m² over one that has left the phase, in r²SCAN+rVV10."}], "agreement": {"margin": 0.05, "all methods": {"on_each_member's_sign": {"agree": 7, "disagree": 0}, "on_each_pair's_order": {"agree": 21, "disagree": 0}}, "one-shot HSE06 against r²SCAN+rVV10": {"on_each_member's_sign": {"agree": 7, "disagree": 0}, "on_each_pair's_order": {"agree": 21, "disagree": 0}, "mean_difference": 0.753, "mean_absolute_difference_as_percent_of_the_mean_size": 11.2, "mean_absolute_difference_in_changes_between_members_as_percent_of_their_mean_size": 0.9}, "HSE06 against r²SCAN+rVV10": {"on_each_member's_sign": {"agree": 7, "disagree": 0}, "on_each_pair's_order": {"agree": 21, "disagree": 0}, "mean_difference": 0.697, "mean_absolute_difference_as_percent_of_the_mean_size": 10.4, "mean_absolute_difference_in_changes_between_members_as_percent_of_their_mean_size": 4.9}}}, {"quantity": "the mean surface stress, in N/m", "methods_and_checks": [{"for": ["nothing"], "about": "Single points, in VASP unless another code is named, on r²SCAN+rVV10 structures that the learned potential PET-MAD searched, at 0 K with static nuclei. One-shot HSE06 is HSE06's energy and levels on r²SCAN+rVV10's orbitals, without self-consistency. It hasn't been checked against measurements. A search with twice the effort, from another seed, found a lower form, by over 0.02 J/m², in 0 of 40 bare films that keep their phase. The largest gain was 0.00 J/m², or 0% of their mean surface energy. The records give the forms so found, but a film with no such start may have missed as much."}, {"for": ["1 × (Cl⁻ added on the polarisation's positive face and H⁺ added on its negative one)", "1 × (F⁻ added on the polarisation's positive face and H⁺ added on its negative one)", "1 × (F⁻ added on the polarisation's positive face and O replaced by F on its negative one)", "1 × (NH2⁻ added on the polarisation's positive face and H⁺ added on its negative one)", "1 × (O replaced by N on the polarisation's positive face and H⁺ added on its negative one)", "1 × (O replaced by N on the polarisation's positive face and O replaced by F on its negative one)", "1 × (OH⁻ added on the polarisation's positive face and H⁺ added on its negative one)", "1 × (O²⁻ added on the polarisation's positive face and O²⁻ taken off on its negative one)", "2 × (F⁻ added on the polarisation's positive face and O replaced by F on its negative one)", "2 × (OH⁻ added on the polarisation's positive face and H⁺ added on its negative one)"], "about": "Single points, in VASP unless another code is named, on r²SCAN+rVV10 structures that the learned potential PET-MAD searched, at 0 K with static nuclei. One-shot HSE06 is HSE06's energy and levels on r²SCAN+rVV10's orbitals, without self-consistency. It hasn't been checked against measurements. A search with twice the effort, from another seed, found a lower form, by over 0.02 J/m², in 3 of 34 films with an ending or moved ions that keep their phase. The largest gain was 0.09 J/m², or 8% of their mean surface energy. The records give the forms so found, but a film with no such start may have missed as much."}], "members": [{"member": "nothing", "note": "A film that we count as having left this phase is 0.27 J/m² lower in r²SCAN+rVV10. Its faces have over 11 μC/cm² of uncancelled charge. Any faces with which it leaves its phase are passed over, so its faces needn't be those that it has at other thicknesses."}, {"member": "1 × (Cl⁻ added on the polarisation's positive face and H⁺ added on its negative one)", "note": "The bare film that its change counts from is only metastable, 0.27 J/m² over one that has left the phase, in r²SCAN+rVV10.", "r²SCAN+rVV10": 1.9}, {"member": "1 × (F⁻ added on the polarisation's positive face and H⁺ added on its negative one)", "note": "The bare film that its change counts from is only metastable, 0.27 J/m² over one that has left the phase, in r²SCAN+rVV10.", "r²SCAN+rVV10": 3.15}, {"member": "1 × (F⁻ added on the polarisation's positive face and O replaced by F on its negative one)", "note": "The bare film that its change counts from is only metastable, 0.27 J/m² over one that has left the phase, in r²SCAN+rVV10.", "r²SCAN+rVV10": 2.71}, {"member": "1 × (NH2⁻ added on the polarisation's positive face and H⁺ added on its negative one)", "note": "The bare film that its change counts from is only metastable, 0.27 J/m² over one that has left the phase, in r²SCAN+rVV10.", "r²SCAN+rVV10": 2.64}, {"member": "1 × (O replaced by N on the polarisation's positive face and H⁺ added on its negative one)", "note": "The bare film that its change counts from is only metastable, 0.27 J/m² over one that has left the phase, in r²SCAN+rVV10.", "r²SCAN+rVV10": 1.92}, {"member": "1 × (O replaced by N on the polarisation's positive face and O replaced by F on its negative one)", "note": "The bare film that its change counts from is only metastable, 0.27 J/m² over one that has left the phase, in r²SCAN+rVV10.", "r²SCAN+rVV10": 1.42}, {"member": "1 × (OH⁻ added on the polarisation's positive face and H⁺ added on its negative one)", "note": "The bare film that its change counts from is only metastable, 0.27 J/m² over one that has left the phase, in r²SCAN+rVV10.", "r²SCAN+rVV10": 3.05}, {"member": "1 × (O²⁻ added on the polarisation's positive face and O²⁻ taken off on its negative one)", "note": "Its faces have over 11 μC/cm² of uncancelled charge. The bare film that its change counts from is only metastable, 0.27 J/m² over one that has left the phase, in r²SCAN+rVV10. It seems to have split into two opposed polar domains, so no shift is given."}, {"member": "2 × (F⁻ added on the polarisation's positive face and O replaced by F on its negative one)", "note": "A film that we count as having left this phase is 0.02 J/m² lower in r²SCAN+rVV10. Its faces have over 11 μC/cm² of uncancelled charge. The bare film that its change counts from is only metastable, 0.27 J/m² over one that has left the phase, in r²SCAN+rVV10. It seems to have split into two opposed polar domains, so no shift is given."}, {"member": "2 × (OH⁻ added on the polarisation's positive face and H⁺ added on its negative one)", "note": "It has left its phase, as it was cut. The bare film that its change counts from is only metastable, 0.27 J/m² over one that has left the phase, in r²SCAN+rVV10."}]}, {"quantity": "the vacuum's level beside the polarisation's negative face, over that beside its positive one, in eV", "methods_and_checks": [{"for": ["nothing"], "about": "Single points, in VASP unless another code is named, on r²SCAN+rVV10 structures that the learned potential PET-MAD searched, at 0 K with static nuclei. One-shot HSE06 is HSE06's energy and levels on r²SCAN+rVV10's orbitals, without self-consistency. It hasn't been checked against measurements. A search with twice the effort, from another seed, found a lower form, by over 0.02 J/m², in 0 of 40 bare films that keep their phase. The largest gain was 0.00 J/m², or 0% of their mean surface energy. The records give the forms so found, but a film with no such start may have missed as much."}, {"for": ["1 × (Cl⁻ added on the polarisation's positive face and H⁺ added on its negative one)", "1 × (F⁻ added on the polarisation's positive face and H⁺ added on its negative one)", "1 × (NH2⁻ added on the polarisation's positive face and H⁺ added on its negative one)", "1 × (O replaced by N on the polarisation's positive face and H⁺ added on its negative one)", "1 × (OH⁻ added on the polarisation's positive face and H⁺ added on its negative one)", "2 × (OH⁻ added on the polarisation's positive face and H⁺ added on its negative one)"], "about": "Single points, in VASP unless another code is named, on r²SCAN+rVV10 structures that the learned potential PET-MAD searched, at 0 K with static nuclei. One-shot HSE06 is HSE06's energy and levels on r²SCAN+rVV10's orbitals, without self-consistency. It hasn't been checked against measurements. A search with twice the effort, from another seed, found a lower form, by over 0.02 J/m², in 3 of 34 films with an ending or moved ions that keep their phase. The largest gain was 0.09 J/m², or 8% of their mean surface energy. The records give the forms so found, but a film with no such start may have missed as much. With hydrogen on the faces, the levels depend on which of several nearly tied arrangements is lowest. In 33 of our first 94 watered films with several forms, those within 0.1 eV of each other differed by over 0.5 eV in the vacuum's step, and by up to 1.9 eV, or 30% of an ionisation energy."}, {"for": ["1 × (F⁻ added on the polarisation's positive face and O replaced by F on its negative one)", "1 × (O replaced by N on the polarisation's positive face and O replaced by F on its negative one)", "1 × (O²⁻ added on the polarisation's positive face and O²⁻ taken off on its negative one)", "2 × (F⁻ added on the polarisation's positive face and O replaced by F on its negative one)"], "about": "Single points, in VASP unless another code is named, on r²SCAN+rVV10 structures that the learned potential PET-MAD searched, at 0 K with static nuclei. One-shot HSE06 is HSE06's energy and levels on r²SCAN+rVV10's orbitals, without self-consistency. It hasn't been checked against measurements. A search with twice the effort, from another seed, found a lower form, by over 0.02 J/m², in 3 of 34 films with an ending or moved ions that keep their phase. The largest gain was 0.09 J/m², or 8% of their mean surface energy. The records give the forms so found, but a film with no such start may have missed as much."}], "members": [{"member": "nothing", "note": "A film that we count as having left this phase is 0.27 J/m² lower in r²SCAN+rVV10. Its faces have over 11 μC/cm² of uncancelled charge. Any faces with which it leaves its phase are passed over, so its faces needn't be those that it has at other thicknesses.", "r²SCAN+rVV10": 2.63, "r²SCAN": 2.64, "PBEsol": 2.41, "LDA": 2.4}, {"member": "1 × (Cl⁻ added on the polarisation's positive face and H⁺ added on its negative one)", "note": "The bare film that its change counts from is only metastable, 0.27 J/m² over one that has left the phase, in r²SCAN+rVV10.", "r²SCAN+rVV10": -1.37, "r²SCAN": -1.39, "PBEsol": -1.3, "LDA": -1.24}, {"member": "1 × (F⁻ added on the polarisation's positive face and H⁺ added on its negative one)", "note": "The bare film that its change counts from is only metastable, 0.27 J/m² over one that has left the phase, in r²SCAN+rVV10.", "r²SCAN+rVV10": -0.88, "r²SCAN": -0.89, "PBEsol": -0.84, "LDA": -0.83}, {"member": "1 × (F⁻ added on the polarisation's positive face and O replaced by F on its negative one)", "note": "The bare film that its change counts from is only metastable, 0.27 J/m² over one that has left the phase, in r²SCAN+rVV10.", "r²SCAN+rVV10": 0.61, "r²SCAN": 0.61, "PBEsol": 0.58, "LDA": 0.58}, {"member": "1 × (NH2⁻ added on the polarisation's positive face and H⁺ added on its negative one)", "note": "The bare film that its change counts from is only metastable, 0.27 J/m² over one that has left the phase, in r²SCAN+rVV10.", "r²SCAN+rVV10": -0.35, "r²SCAN": -0.36, "PBEsol": -0.3, "LDA": -0.26}, {"member": "1 × (O replaced by N on the polarisation's positive face and H⁺ added on its negative one)", "note": "The bare film that its change counts from is only metastable, 0.27 J/m² over one that has left the phase, in r²SCAN+rVV10.", "r²SCAN+rVV10": -0.75, "r²SCAN": -0.75, "PBEsol": -0.71, "LDA": -0.69}, {"member": "1 × (O replaced by N on the polarisation's positive face and O replaced by F on its negative one)", "note": "The bare film that its change counts from is only metastable, 0.27 J/m² over one that has left the phase, in r²SCAN+rVV10.", "r²SCAN+rVV10": 0.73, "r²SCAN": 0.74, "PBEsol": 0.71, "LDA": 0.71}, {"member": "1 × (OH⁻ added on the polarisation's positive face and H⁺ added on its negative one)", "note": "The bare film that its change counts from is only metastable, 0.27 J/m² over one that has left the phase, in r²SCAN+rVV10.", "r²SCAN+rVV10": -0.19, "r²SCAN": -0.2, "PBEsol": -0.17, "LDA": -0.13}, {"member": "1 × (O²⁻ added on the polarisation's positive face and O²⁻ taken off on its negative one)", "note": "Its faces have over 11 μC/cm² of uncancelled charge. The bare film that its change counts from is only metastable, 0.27 J/m² over one that has left the phase, in r²SCAN+rVV10. It seems to have split into two opposed polar domains, so no shift is given.", "r²SCAN+rVV10": -1.32, "r²SCAN": -1.32, "PBEsol": -1.21, "LDA": -1.2}, {"member": "2 × (F⁻ added on the polarisation's positive face and O replaced by F on its negative one)", "note": "A film that we count as having left this phase is 0.02 J/m² lower in r²SCAN+rVV10. Its faces have over 11 μC/cm² of uncancelled charge. The bare film that its change counts from is only metastable, 0.27 J/m² over one that has left the phase, in r²SCAN+rVV10. It seems to have split into two opposed polar domains, so no shift is given.", "r²SCAN+rVV10": -2.07, "r²SCAN": -2.08, "PBEsol": -1.94, "LDA": -1.91}, {"member": "2 × (OH⁻ added on the polarisation's positive face and H⁺ added on its negative one)", "note": "It has left its phase, as it was cut. The bare film that its change counts from is only metastable, 0.27 J/m² over one that has left the phase, in r²SCAN+rVV10.", "r²SCAN+rVV10": 0.0, "r²SCAN": 0.0, "PBEsol": 0.0, "LDA": 0.0}], "agreement": {"margin": 0.05, "all methods": {"on_each_member's_sign": {"agree": 10, "disagree": 0, "too_close_to_tell": 1}, "on_each_pair's_order": {"agree": 54, "disagree": 0, "too_close_to_tell": 1}}, "r²SCAN against r²SCAN+rVV10": {"on_each_member's_sign": {"agree": 10, "disagree": 0, "too_close_to_tell": 1}, "on_each_pair's_order": {"agree": 54, "disagree": 0, "too_close_to_tell": 1}, "mean_difference": -0.00364, "mean_absolute_difference_as_percent_of_the_mean_size": 0.7, "mean_absolute_difference_in_changes_between_members_as_percent_of_their_mean_size": 0.7}, "PBEsol against r²SCAN+rVV10": {"on_each_member's_sign": {"agree": 10, "disagree": 0, "too_close_to_tell": 1}, "on_each_pair's_order": {"agree": 54, "disagree": 0, "too_close_to_tell": 1}, "mean_difference": 0.0173, "mean_absolute_difference_as_percent_of_the_mean_size": 6.7, "mean_absolute_difference_in_changes_between_members_as_percent_of_their_mean_size": 6.7}, "LDA against r²SCAN+rVV10": {"on_each_member's_sign": {"agree": 10, "disagree": 0, "too_close_to_tell": 1}, "on_each_pair's_order": {"agree": 54, "disagree": 0, "too_close_to_tell": 1}, "mean_difference": 0.0355, "mean_absolute_difference_as_percent_of_the_mean_size": 8.7, "mean_absolute_difference_in_changes_between_members_as_percent_of_their_mean_size": 8.0}}}, {"quantity": "the polar shift in the film's middle, as a percentage of the crystal's", "methods_and_checks": [{"for": ["nothing"], "about": "Single points, in VASP unless another code is named, on r²SCAN+rVV10 structures that the learned potential PET-MAD searched, at 0 K with static nuclei. One-shot HSE06 is HSE06's energy and levels on r²SCAN+rVV10's orbitals, without self-consistency. It hasn't been checked against measurements. A search with twice the effort, from another seed, found a lower form, by over 0.02 J/m², in 0 of 40 bare films that keep their phase. The largest gain was 0.00 J/m², or 0% of their mean surface energy. The records give the forms so found, but a film with no such start may have missed as much."}, {"for": ["1 × (Cl⁻ added on the polarisation's positive face and H⁺ added on its negative one)", "1 × (F⁻ added on the polarisation's positive face and H⁺ added on its negative one)", "1 × (NH2⁻ added on the polarisation's positive face and H⁺ added on its negative one)", "1 × (O replaced by N on the polarisation's positive face and H⁺ added on its negative one)", "1 × (OH⁻ added on the polarisation's positive face and H⁺ added on its negative one)", "2 × (OH⁻ added on the polarisation's positive face and H⁺ added on its negative one)"], "about": "Single points, in VASP unless another code is named, on r²SCAN+rVV10 structures that the learned potential PET-MAD searched, at 0 K with static nuclei. One-shot HSE06 is HSE06's energy and levels on r²SCAN+rVV10's orbitals, without self-consistency. It hasn't been checked against measurements. A search with twice the effort, from another seed, found a lower form, by over 0.02 J/m², in 3 of 34 films with an ending or moved ions that keep their phase. The largest gain was 0.09 J/m², or 8% of their mean surface energy. The records give the forms so found, but a film with no such start may have missed as much. With hydrogen on the faces, the levels depend on which of several nearly tied arrangements is lowest. In 33 of our first 94 watered films with several forms, those within 0.1 eV of each other differed by over 0.5 eV in the vacuum's step, and by up to 1.9 eV, or 30% of an ionisation energy."}, {"for": ["1 × (F⁻ added on the polarisation's positive face and O replaced by F on its negative one)", "1 × (O replaced by N on the polarisation's positive face and O replaced by F on its negative one)", "1 × (O²⁻ added on the polarisation's positive face and O²⁻ taken off on its negative one)", "2 × (F⁻ added on the polarisation's positive face and O replaced by F on its negative one)"], "about": "Single points, in VASP unless another code is named, on r²SCAN+rVV10 structures that the learned potential PET-MAD searched, at 0 K with static nuclei. One-shot HSE06 is HSE06's energy and levels on r²SCAN+rVV10's orbitals, without self-consistency. It hasn't been checked against measurements. A search with twice the effort, from another seed, found a lower form, by over 0.02 J/m², in 3 of 34 films with an ending or moved ions that keep their phase. The largest gain was 0.09 J/m², or 8% of their mean surface energy. The records give the forms so found, but a film with no such start may have missed as much."}], "members": [{"member": "nothing", "note": "A film that we count as having left this phase is 0.27 J/m² lower in r²SCAN+rVV10. Its faces have over 11 μC/cm² of uncancelled charge. Any faces with which it leaves its phase are passed over, so its faces needn't be those that it has at other thicknesses.", "r²SCAN+rVV10": 54.0}, {"member": "1 × (Cl⁻ added on the polarisation's positive face and H⁺ added on its negative one)", "note": "The bare film that its change counts from is only metastable, 0.27 J/m² over one that has left the phase, in r²SCAN+rVV10.", "r²SCAN+rVV10": 107.0}, {"member": "1 × (F⁻ added on the polarisation's positive face and H⁺ added on its negative one)", "note": "The bare film that its change counts from is only metastable, 0.27 J/m² over one that has left the phase, in r²SCAN+rVV10.", "r²SCAN+rVV10": 112.0}, {"member": "1 × (F⁻ added on the polarisation's positive face and O replaced by F on its negative one)", "note": "The bare film that its change counts from is only metastable, 0.27 J/m² over one that has left the phase, in r²SCAN+rVV10.", "r²SCAN+rVV10": 110.0}, {"member": "1 × (NH2⁻ added on the polarisation's positive face and H⁺ added on its negative one)", "note": "The bare film that its change counts from is only metastable, 0.27 J/m² over one that has left the phase, in r²SCAN+rVV10.", "r²SCAN+rVV10": 110.0}, {"member": "1 × (O replaced by N on the polarisation's positive face and H⁺ added on its negative one)", "note": "The bare film that its change counts from is only metastable, 0.27 J/m² over one that has left the phase, in r²SCAN+rVV10.", "r²SCAN+rVV10": 105.0}, {"member": "1 × (O replaced by N on the polarisation's positive face and O replaced by F on its negative one)", "note": "The bare film that its change counts from is only metastable, 0.27 J/m² over one that has left the phase, in r²SCAN+rVV10.", "r²SCAN+rVV10": 103.0}, {"member": "1 × (OH⁻ added on the polarisation's positive face and H⁺ added on its negative one)", "note": "The bare film that its change counts from is only metastable, 0.27 J/m² over one that has left the phase, in r²SCAN+rVV10.", "r²SCAN+rVV10": 112.0}, {"member": "1 × (O²⁻ added on the polarisation's positive face and O²⁻ taken off on its negative one)", "note": "Its faces have over 11 μC/cm² of uncancelled charge. The bare film that its change counts from is only metastable, 0.27 J/m² over one that has left the phase, in r²SCAN+rVV10. It seems to have split into two opposed polar domains, so no shift is given."}, {"member": "2 × (F⁻ added on the polarisation's positive face and O replaced by F on its negative one)", "note": "A film that we count as having left this phase is 0.02 J/m² lower in r²SCAN+rVV10. Its faces have over 11 μC/cm² of uncancelled charge. The bare film that its change counts from is only metastable, 0.27 J/m² over one that has left the phase, in r²SCAN+rVV10. It seems to have split into two opposed polar domains, so no shift is given."}, {"member": "2 × (OH⁻ added on the polarisation's positive face and H⁺ added on its negative one)", "note": "It has left its phase, as it was cut. The bare film that its change counts from is only metastable, 0.27 J/m² over one that has left the phase, in r²SCAN+rVV10."}]}, {"quantity": "the film's energy over the compound's usual crystal, against free HF and H2O at 0 K, in meV per cation", "methods_and_checks": ["Single points, in VASP unless another code is named, on r²SCAN+rVV10 structures that the learned potential PET-MAD searched, at 0 K with static nuclei. One-shot HSE06 is HSE06's energy and levels on r²SCAN+rVV10's orbitals, without self-consistency. It hasn't been checked against measurements. A search with twice the effort, from another seed, found a lower form, by over 0.02 J/m², in 3 of 34 films with an ending or moved ions that keep their phase. The largest gain was 0.09 J/m², or 8% of their mean surface energy. The records give the forms so found, but a film with no such start may have missed as much."], "members": [{"member": "1 × (F⁻ added on the polarisation's positive face and O replaced by F on its negative one)", "note": "The bare film that its change counts from is only metastable, 0.27 J/m² over one that has left the phase, in r²SCAN+rVV10.", "r²SCAN+rVV10": 435.3, "r²SCAN": 382.7, "PBEsol": 363.4, "LDA": 409.8, "one-shot HSE06": 364.1, "HSE06": 363.4}, {"member": "2 × (F⁻ added on the polarisation's positive face and O replaced by F on its negative one)", "note": "A film that we count as having left this phase is 0.02 J/m² lower in r²SCAN+rVV10. Its faces have over 11 μC/cm² of uncancelled charge. The bare film that its change counts from is only metastable, 0.27 J/m² over one that has left the phase, in r²SCAN+rVV10. It seems to have split into two opposed polar domains, so no shift is given.", "r²SCAN+rVV10": 308.0, "r²SCAN": 266.8, "PBEsol": 258.9, "LDA": 281.1, "one-shot HSE06": 270.5, "HSE06": 270.3}], "agreement": {"margin": 3.0, "all methods": {"on_each_member's_sign": {"agree": 2, "disagree": 0}, "on_each_pair's_order": {"agree": 1, "disagree": 0}}, "r²SCAN against r²SCAN+rVV10": {"on_each_member's_sign": {"agree": 2, "disagree": 0}, "on_each_pair's_order": {"agree": 1, "disagree": 0}, "mean_difference": -46.9, "mean_absolute_difference_as_percent_of_the_mean_size": 12.6, "mean_absolute_difference_in_changes_between_members_as_percent_of_their_mean_size": 9.0}, "PBEsol against r²SCAN+rVV10": {"on_each_member's_sign": {"agree": 2, "disagree": 0}, "on_each_pair's_order": {"agree": 1, "disagree": 0}, "mean_difference": -60.5, "mean_absolute_difference_as_percent_of_the_mean_size": 16.3, "mean_absolute_difference_in_changes_between_members_as_percent_of_their_mean_size": 17.9}, "LDA against r²SCAN+rVV10": {"on_each_member's_sign": {"agree": 2, "disagree": 0}, "on_each_pair's_order": {"agree": 1, "disagree": 0}, "mean_difference": -26.2, "mean_absolute_difference_as_percent_of_the_mean_size": 7.0, "mean_absolute_difference_in_changes_between_members_as_percent_of_their_mean_size": 1.1}, "one-shot HSE06 against r²SCAN+rVV10": {"on_each_member's_sign": {"agree": 2, "disagree": 0}, "on_each_pair's_order": {"agree": 1, "disagree": 0}, "mean_difference": -54.3, "mean_absolute_difference_as_percent_of_the_mean_size": 14.6, "mean_absolute_difference_in_changes_between_members_as_percent_of_their_mean_size": 26.5}, "HSE06 against r²SCAN+rVV10": {"on_each_member's_sign": {"agree": 2, "disagree": 0}, "on_each_pair's_order": {"agree": 1, "disagree": 0}, "mean_difference": -54.8, "mean_absolute_difference_as_percent_of_the_mean_size": 14.7, "mean_absolute_difference_in_changes_between_members_as_percent_of_their_mean_size": 26.9}}}, {"quantity": "the energy of the change from the bare film, against free HF and H2O at 0 K, in eV for each pair of charges", "methods_and_checks": ["Single points, in VASP unless another code is named, on r²SCAN+rVV10 structures that the learned potential PET-MAD searched, at 0 K with static nuclei. One-shot HSE06 is HSE06's energy and levels on r²SCAN+rVV10's orbitals, without self-consistency. It hasn't been checked against measurements. A search with twice the effort, from another seed, found a lower form, by over 0.02 J/m², in 3 of 34 films with an ending or moved ions that keep their phase. The largest gain was 0.09 J/m², or 8% of their mean surface energy. The records give the forms so found, but a film with no such start may have missed as much."], "members": [{"member": "1 × (F⁻ added on the polarisation's positive face and O replaced by F on its negative one)", "note": "The bare film that its change counts from is only metastable, 0.27 J/m² over one that has left the phase, in r²SCAN+rVV10.", "r²SCAN+rVV10": -4.518, "r²SCAN": -4.396, "PBEsol": -4.094, "LDA": -4.243, "one-shot HSE06": -4.099, "HSE06": -4.083}, {"member": "2 × (F⁻ added on the polarisation's positive face and O replaced by F on its negative one)", "note": "A film that we count as having left this phase is 0.02 J/m² lower in r²SCAN+rVV10. Its faces have over 11 μC/cm² of uncancelled charge. The bare film that its change counts from is only metastable, 0.27 J/m² over one that has left the phase, in r²SCAN+rVV10. It seems to have split into two opposed polar domains, so no shift is given.", "r²SCAN+rVV10": -3.277, "r²SCAN": -3.125, "PBEsol": -2.883, "LDA": -3.151, "one-shot HSE06": -2.798, "HSE06": -2.786}], "agreement": {"margin": 0.03, "all methods": {"on_each_member's_sign": {"agree": 2, "disagree": 0}, "on_each_pair's_order": {"agree": 1, "disagree": 0}}, "r²SCAN against r²SCAN+rVV10": {"on_each_member's_sign": {"agree": 2, "disagree": 0}, "on_each_pair's_order": {"agree": 1, "disagree": 0}, "mean_difference": 0.137, "mean_absolute_difference_as_percent_of_the_mean_size": 3.5, "mean_absolute_difference_in_changes_between_members_as_percent_of_their_mean_size": 2.4}, "PBEsol against r²SCAN+rVV10": {"on_each_member's_sign": {"agree": 2, "disagree": 0}, "on_each_pair's_order": {"agree": 1, "disagree": 0}, "mean_difference": 0.409, "mean_absolute_difference_as_percent_of_the_mean_size": 10.5, "mean_absolute_difference_in_changes_between_members_as_percent_of_their_mean_size": 2.4}, "LDA against r²SCAN+rVV10": {"on_each_member's_sign": {"agree": 2, "disagree": 0}, "on_each_pair's_order": {"agree": 1, "disagree": 0}, "mean_difference": 0.2, "mean_absolute_difference_as_percent_of_the_mean_size": 5.1, "mean_absolute_difference_in_changes_between_members_as_percent_of_their_mean_size": 12.0}, "one-shot HSE06 against r²SCAN+rVV10": {"on_each_member's_sign": {"agree": 2, "disagree": 0}, "on_each_pair's_order": {"agree": 1, "disagree": 0}, "mean_difference": 0.449, "mean_absolute_difference_as_percent_of_the_mean_size": 11.5, "mean_absolute_difference_in_changes_between_members_as_percent_of_their_mean_size": 4.8}, "HSE06 against r²SCAN+rVV10": {"on_each_member's_sign": {"agree": 2, "disagree": 0}, "on_each_pair's_order": {"agree": 1, "disagree": 0}, "mean_difference": 0.463, "mean_absolute_difference_as_percent_of_the_mean_size": 11.9, "mean_absolute_difference_in_changes_between_members_as_percent_of_their_mean_size": 4.5}}}, {"quantity": "the film's energy over the compound's usual crystal, against free H2O at 0 K, in meV per cation", "methods_and_checks": ["Single points, in VASP unless another code is named, on r²SCAN+rVV10 structures that the learned potential PET-MAD searched, at 0 K with static nuclei. One-shot HSE06 is HSE06's energy and levels on r²SCAN+rVV10's orbitals, without self-consistency. It hasn't been checked against measurements. A search with twice the effort, from another seed, found a lower form, by over 0.02 J/m², in 3 of 34 films with an ending or moved ions that keep their phase. The largest gain was 0.09 J/m², or 8% of their mean surface energy. The records give the forms so found, but a film with no such start may have missed as much."], "members": [{"member": "1 × (OH⁻ added on the polarisation's positive face and H⁺ added on its negative one)", "note": "The bare film that its change counts from is only metastable, 0.27 J/m² over one that has left the phase, in r²SCAN+rVV10.", "r²SCAN+rVV10": 485.4, "r²SCAN": 440.9, "PBEsol": 414.6, "LDA": 449.2, "one-shot HSE06": 427.3, "HSE06": 426.7}, {"member": "2 × (OH⁻ added on the polarisation's positive face and H⁺ added on its negative one)", "note": "It has left its phase, as it was cut. The bare film that its change counts from is only metastable, 0.27 J/m² over one that has left the phase, in r²SCAN+rVV10.", "r²SCAN+rVV10": 401.7, "r²SCAN": 374.7, "PBEsol": 348.0, "LDA": 352.2, "one-shot HSE06": 385.1, "HSE06": 385.0}], "agreement": {"margin": 3.0, "all methods": {"on_each_member's_sign": {"agree": 2, "disagree": 0}, "on_each_pair's_order": {"agree": 1, "disagree": 0}}, "r²SCAN against r²SCAN+rVV10": {"on_each_member's_sign": {"agree": 2, "disagree": 0}, "on_each_pair's_order": {"agree": 1, "disagree": 0}, "mean_difference": -35.8, "mean_absolute_difference_as_percent_of_the_mean_size": 8.1, "mean_absolute_difference_in_changes_between_members_as_percent_of_their_mean_size": 20.9}, "PBEsol against r²SCAN+rVV10": {"on_each_member's_sign": {"agree": 2, "disagree": 0}, "on_each_pair's_order": {"agree": 1, "disagree": 0}, "mean_difference": -62.2, "mean_absolute_difference_as_percent_of_the_mean_size": 14.0, "mean_absolute_difference_in_changes_between_members_as_percent_of_their_mean_size": 20.4}, "LDA against r²SCAN+rVV10": {"on_each_member's_sign": {"agree": 2, "disagree": 0}, "on_each_pair's_order": {"agree": 1, "disagree": 0}, "mean_difference": -42.8, "mean_absolute_difference_as_percent_of_the_mean_size": 9.7, "mean_absolute_difference_in_changes_between_members_as_percent_of_their_mean_size": 15.9}, "one-shot HSE06 against r²SCAN+rVV10": {"on_each_member's_sign": {"agree": 2, "disagree": 0}, "on_each_pair's_order": {"agree": 1, "disagree": 0}, "mean_difference": -37.3, "mean_absolute_difference_as_percent_of_the_mean_size": 8.4, "mean_absolute_difference_in_changes_between_members_as_percent_of_their_mean_size": 49.6}, "HSE06 against r²SCAN+rVV10": {"on_each_member's_sign": {"agree": 2, "disagree": 0}, "on_each_pair's_order": {"agree": 1, "disagree": 0}, "mean_difference": -37.7, "mean_absolute_difference_as_percent_of_the_mean_size": 8.5, "mean_absolute_difference_in_changes_between_members_as_percent_of_their_mean_size": 50.2}}}, {"quantity": "the energy of the change from the bare film, against free H2O at 0 K, in eV for each pair of charges", "methods_and_checks": ["Single points, in VASP unless another code is named, on r²SCAN+rVV10 structures that the learned potential PET-MAD searched, at 0 K with static nuclei. One-shot HSE06 is HSE06's energy and levels on r²SCAN+rVV10's orbitals, without self-consistency. It hasn't been checked against measurements. A search with twice the effort, from another seed, found a lower form, by over 0.02 J/m², in 3 of 34 films with an ending or moved ions that keep their phase. The largest gain was 0.09 J/m², or 8% of their mean surface energy. The records give the forms so found, but a film with no such start may have missed as much."], "members": [{"member": "1 × (OH⁻ added on the polarisation's positive face and H⁺ added on its negative one)", "note": "The bare film that its change counts from is only metastable, 0.27 J/m² over one that has left the phase, in r²SCAN+rVV10.", "r²SCAN+rVV10": -3.717, "r²SCAN": -3.466, "PBEsol": -3.276, "LDA": -3.613, "one-shot HSE06": -3.087, "HSE06": -3.07}, {"member": "2 × (OH⁻ added on the polarisation's positive face and H⁺ added on its negative one)", "note": "It has left its phase, as it was cut. The bare film that its change counts from is only metastable, 0.27 J/m² over one that has left the phase, in r²SCAN+rVV10.", "r²SCAN+rVV10": -2.528, "r²SCAN": -2.262, "PBEsol": -2.171, "LDA": -2.583, "one-shot HSE06": -1.881, "HSE06": -1.868}], "agreement": {"margin": 0.03, "all methods": {"on_each_member's_sign": {"agree": 2, "disagree": 0}, "on_each_pair's_order": {"agree": 1, "disagree": 0}}, "r²SCAN against r²SCAN+rVV10": {"on_each_member's_sign": {"agree": 2, "disagree": 0}, "on_each_pair's_order": {"agree": 1, "disagree": 0}, "mean_difference": 0.258, "mean_absolute_difference_as_percent_of_the_mean_size": 8.3, "mean_absolute_difference_in_changes_between_members_as_percent_of_their_mean_size": 1.3}, "PBEsol against r²SCAN+rVV10": {"on_each_member's_sign": {"agree": 2, "disagree": 0}, "on_each_pair's_order": {"agree": 1, "disagree": 0}, "mean_difference": 0.399, "mean_absolute_difference_as_percent_of_the_mean_size": 12.8, "mean_absolute_difference_in_changes_between_members_as_percent_of_their_mean_size": 7.1}, "LDA against r²SCAN+rVV10": {"on_each_member's_sign": {"agree": 2, "disagree": 0}, "on_each_pair's_order": {"agree": 1, "disagree": 0}, "mean_difference": 0.0245, "mean_absolute_difference_as_percent_of_the_mean_size": 2.5, "mean_absolute_difference_in_changes_between_members_as_percent_of_their_mean_size": 13.4}, "one-shot HSE06 against r²SCAN+rVV10": {"on_each_member's_sign": {"agree": 2, "disagree": 0}, "on_each_pair's_order": {"agree": 1, "disagree": 0}, "mean_difference": 0.638, "mean_absolute_difference_as_percent_of_the_mean_size": 20.4, "mean_absolute_difference_in_changes_between_members_as_percent_of_their_mean_size": 1.4}, "HSE06 against r²SCAN+rVV10": {"on_each_member's_sign": {"agree": 2, "disagree": 0}, "on_each_pair's_order": {"agree": 1, "disagree": 0}, "mean_difference": 0.654, "mean_absolute_difference_as_percent_of_the_mean_size": 20.9, "mean_absolute_difference_in_changes_between_members_as_percent_of_their_mean_size": 1.1}}}]}